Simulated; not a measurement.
{"formula": "Ba2CuGe2O7", "space_group": "P-42_1m", "property": "piezoelectric response", "method": {"name": "r²SCAN, from the Berry phases and stresses of strained cells, the Born charges and the vibrations at Γ, at 0 K, with those charges from Berry phases, and with the electronic permittivity in HSE06, in its magnetic order", "program": "dft", "known_error": "In our tests of r²SCAN on three crystals like wurtzite, d₃₃ was 2 to 20% from the measured one, and a soft crystal's coefficients, or those whose electrons' and atoms' parts largely cancel, can be much further off; none of those tests was on a magnet."}, "notes": ["Perturbation theory here doesn't take r²SCAN with spin, so the electronic permittivity, on which k² and g rest in part, is HSE06's. In our tests HSE06's electronic permittivity was 5% below the measured one in MnO, and 7 to 25% below PBEsol+U's in four oxides.", "The coefficients are the independent ones of one domain, in Voigt's notation, with x along a and y in the plane of a and b. e is for a held strain, and d for a free crystal.", "The remaining notes are on the crystal's structure and ground state.", "r²SCAN can choose the wrong magnetic order, or give one to a crystal that really has none."], "caution": "The crystal's structure or ground state is in some doubt; see the notes after the results.", "structure": {"cell": {"a": 8.513, "c": 5.418}, "sites": [["Ba", "4e", 0.1664, 0.6664, 0.4922], ["Cu", "2a", 0, 0, 0], ["Ge", "4e", 0.3615, 0.8615, 0.0226], ["O", "2c", 0, 0.5, 0.8497], ["O", "4e", 0.3667, 0.8667, 0.7045], ["O", "8f", 0.0816, 0.1856, 0.8355]], "relaxed_in": "r²SCAN", "starting_structure": "a calculated one from the Materials Project"}, "values": {"largest_longitudinal_e_C_per_m2": 0.19, "largest_longitudinal_d_pC_per_N": 3.3, "largest_shear_d_pC_per_N": 9.0, "size_of_hydrostatic_d_pC_per_N": 0.0, "largest_longitudinal_g_mV_m_per_N": 37.9, "largest_thickness_coupling_k2_percent": 0.3, "largest_shear_thickness_coupling_k2_percent": 2.7, "largest_clamped_film_e31f_C_per_m2": 0.31, "largest_harvesting_figure_GPa": 1.1, "e_C_per_m2": {"e14": 0.28, "e36": -0.05}, "d_pC_per_N": {"d14": 9.0, "d36": -1.2}, "elastic_constants_GPa": {"C11": 142, "C12": 71.4, "C13": 55.8, "C33": 108, "C44": 30.5, "C66": 45.9}}, "measured": ["Measured: C66 33.56 GPa (single crystal, 1.4 K, ultrasonic pulse-echo)."], "ground_state": {"method": "r²SCAN", "program": "dft", "energy_above_hull_meV_per_atom": 29, "magnetic_order": "antiferromagnetic"}, "notes_on_the_results": {"notes": ["The longitudinal e is largest in size along (x, y, z) = (0.58, 0.58, 0.58), at +0.19 C/m². Of that, +0.11 comes from the electrons with the atoms held, and +0.08 from the atoms' shifts, to which the vibration at 81 cm⁻¹ (64% Ba, 17% Ge and 12% O, by kinetic energy) gives +0.14.", "A plate's most nearly longitudinal thickness vibration has a coupling k² of up to 0.3%, with the plate's normal along (x, y, z) = (0.54, 0.54, 0.65). Along it, the static permittivity with the cell held is 9.4, and the stiffness against stretching is 127 GPa. A shear thickness vibration's k² is up to 2.7%, with the normal along the lattice's [110]. Its motion is along (x, y, z) = (0.00, 0.00, 1.00), with an e of 0.28 C/m² in size and a stiffness at zero field of 30.5 GPa. The static permittivity along that normal is 10.0.", "In a film that its substrate holds in the plane, the transverse coefficient e₃₁,f, which is the charge on its faces for a stretch in the plane, is up to 0.31 C/m² in size, with the film's normal along (x, y, z) = (0.56, 0.56, 0.62). With that normal, e₃₁,f is −0.31 C/m² for a stretch along (x, y, z) = (−0.44, −0.44, 0.79), against −0.06 for one across that. Of the −0.31, −0.12 comes from the electrons with the atoms held, and −0.19 from the atoms' shifts, to which the vibration at 81 cm⁻¹ (64% Ba, 17% Ge and 12% O, by kinetic energy) gives −0.20. The harvesting figure e₃₁,f²/ε is up to 1.1 GPa, with the normal along (x, y, z) = (0.55, 0.55, 0.63), where the film's relative permittivity is 9.5.", "In size, the largest longitudinal d is 3.3 pC/N, along (x, y, z) = (0.58, 0.58, 0.58). The largest voltage coefficient g of a plate with electrodes on its faces, which is d over the free crystal's permittivity, both along its normal, is 37.9 mV m/N, along (x, y, z) = (0.57, 0.57, 0.60). The largest shear coefficient of any cut is 9.0 pC/N in size, with the field along a, and the shear in the plane normal to the field. The crystal isn't polar, so an equal pressure on all sides gives no polarisation.", "For comparison, the crystal was relaxed again and calculated wholly in PBEsol, with a U of 7 eV on Cu. Its volume there is 1.2% smaller. That gives a largest longitudinal e of 0.21 C/m² and d of 3.9 pC/N. That relaxation, and any run in PBEsol with phonons or Berry phases, count in this record's times, but not in its values.", "The remaining notes are on the crystal's structure and ground state.", "In rougher runs, whose k-points may differ, another magnetic order has nearly the lowest one's energy, and a gap in r²SCAN that is about 0.3 eV narrower.", "Without a U, the gap in r²SCAN of a compound with moments on an open d shell can be several times too narrow."]}, "run_times": {"this_property": ["r²SCAN finite-difference Γ-point phonons with their ground state (24 atoms, 54 k-points, spin-polarised): 32 min on 16 vCPUs (AMD EPYC).", "r²SCAN single point with Berry-phase polarisation, 29 runs (24 atoms, spin-polarised): from 2.4 min to 7.1 min (both of those: 175 k-points) on 16 vCPUs (AMD EPYC), summing to 2.4 h.", "HSE06 single point (24 atoms, 24 k-points, spin-polarised): 87 s on 16 vCPUs (AMD EPYC).", "HSE06 DFPT permittivity and Born charges with their ground state (24 atoms, 24 k-points, spin-polarised): 27 min on 32 vCPUs (AMD EPYC).", "PBEsol+U single point, 4 runs (24 atoms, spin-polarised): from 14 s (16 k-points, light settings) to 30 s (24 k-points) on 4 vCPUs (AMD EPYC), summing to 88 s.", "PBEsol+U single point (24 atoms, 175 k-points, spin-polarised): 30 s on 16 vCPUs (AMD EPYC).", "PBEsol+U search for the lowest filling of the orbitals, 2 runs (24 atoms, 8 k-points, spin-polarised, light settings): 13 to 71 s each on 4 vCPUs (AMD EPYC).", "PBEsol+U relaxation (24 atoms, 24 k-points, spin-polarised, 6 steps): 24 s on 16 vCPUs (AMD EPYC).", "PBEsol+U single point with band energies, 2 runs (24 atoms, 175 k-points, spin-polarised): 35 s (bands at 31 k-points) and 45 s (bands at 28 k-points) on 16 vCPUs (AMD EPYC).", "PBEsol+U DFPT Γ-point phonons, permittivity and Born charges with their ground state (24 atoms, 54 k-points, 96-point k-mesh for the field's response in a reduced basis, spin-polarised): 61 min on 16 vCPUs (AMD EPYC).", "PBEsol+U single point with Berry-phase polarisation, 3 runs (24 atoms, 45 k-points, spin-polarised): 2.5 to 4.2 min each on 4 vCPUs (AMD EPYC), summing to 11 min.", "PBEsol+U single point with Berry-phase polarisation, 2 runs (24 atoms, 45 k-points, spin-polarised): 2.1 to 2.2 min each on 16 vCPUs (AMD EPYC).", "Together these used 81 vCPU-hours."]}}